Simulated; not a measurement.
{"formula": "Nb2Mn3Si", "space_group": "P6_3/mmc", "property": "magnetic ground state among collinear orders", "method": {"name": "r²SCAN", "program": "dft", "known_error": "On metals of V to Ni other than oxides and halides in our tests, it told rightly whether a magnet has a net moment or is an antiferromagnet in 82 of 96, made strong magnets' net moments 14% too large on average, and gave moments to 13 of 22 that have no magnetic order. Its competing phases and elements may have used any of our builds. Put on one zero, their energies agreed within 0.13 meV per atom in nine of ten, but about one magnetic run in fifty ended in another state."}, "notes": ["The moments are spins alone, and a site's is that within a sphere whose radius is about 0.4 of its atom's shortest bond.", "Plain r²SCAN's moments in the antiferromagnetic metals that we tested were about right where the measured ones are large, but 1 to 2 μB too high where those are about 2 μB or less. Plain r²SCAN also gives moments, small or large, to many metals that have no magnetic order."], "caution": "Some of these results are doubtful; see the notes after them.", "structure": {"cell": {"a": 4.908, "c": 7.86}, "sites": [["Nb", "4f", "1/3", "2/3", 0.0638], ["Mn", "6h", 0.8298, 0.6596, 0.25], ["Si", "2a", 0, 0, 0]], "relaxed_in": "r²SCAN", "starting_structure": "a calculated one, made by putting other elements into a structure from the Materials Project or the Crystallography Open Database and relaxing it with the learned potential PET-OMat"}, "values": {"magnetic_order": "antiferromagnetic", "kind_of_order_is_decided_in_this_method": false, "net_moment_μB_per_formula_unit": 0.0, "site_moments_μB": {"Nb": [0.21, -0.21], "Mn": [2.11, -2.11]}, "list_of_orders": [{"order": "the ground state's order (spins opposed in none of the Mn–Mn pairs at 2.39 Å, all at 4.20 Å and none at 4.22 Å)", "energy_meV_per_magnetic_atom": -38}, {"order": "spins opposed in none of the Mn–Mn pairs at 2.39 Å, half at 4.20 Å and none at 4.22 Å", "energy_meV_per_magnetic_atom": -29}, {"order": "spins opposed in 1/3 of the Mn–Mn pairs at 2.39 Å, 2/3 at 4.20 Å and 1/3 at 4.22 Å", "energy_meV_per_magnetic_atom": -26}, {"order": "spins opposed in 2/3 of the Mn–Mn pairs at 2.39 Å, 2/3 at 4.20 Å and 2/3 at 4.22 Å", "energy_meV_per_magnetic_atom": -16.0}, {"order": "parallel spins", "energy_meV_per_magnetic_atom": 0}]}, "ground_state": {"method": "r²SCAN", "program": "dft", "energy_above_hull_meV_per_atom": 21}, "notes_on_the_results": {"notes": ["By their coarse meshes of k-points, the list's energies can be several meV off.", "The magnetic order is undecided, since the lowest states are too close to rank with confidence. One of them has a net moment of 1.2 μB per formula unit, and the values are for another. Spins are parallel out to 2.51 Å, and opposed in all of the Mn–Mn pairs at 4.19 Å and in none at 4.25 Å. The spins form alternating (001) layers, 3.9 Å apart.", "This is the lowest state found from 20 collinear starts. The list's distances and energies, per Mn, are from rougher runs with fewer k-points, on the structure relaxed from parallel spins. With the two compared states relaxed and with the full k-points, this state lies 42 meV per Mn below parallel spins. The list leaves out further states, from −11.4 up."]}}